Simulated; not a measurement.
{"property": "how strain changes a point defect's energies", "host": "rock-salt ZrN", "formula": "ZrN", "defect": "Sc on a site of Zr", "symbol": "Sc_Zr", "method": "Plane-wave PAW DFT, in a supercell of 128 sites with 6×6×6 k-points, Methfessel–Paxton smearing of 0.2 eV and the defect's own symmetry, at 0 K and without vibrations, dispersion or spin–orbit coupling. It started on that site and was rattled and relaxed, and no other site was searched. PBEsol relaxed the atoms to 0.005 eV/Å without strain, and to 0.01 at each strain of the series. r²SCAN and RPBE each moved the atoms again, without strain. Each method has its own lattice and elastic constants, and its cutoff's middle is 510 eV in PBEsol, 570 eV in r²SCAN and 510 eV in RPBE. Each relaxed cell was searched for lower electronic states of that symmetry. A strained one starts from the unstrained structure and magnetic order, so another form may come lower under strain. Dipoles come from the stress less the perfect supercell's, averaged over the defect's own symmetry.", "known_error": "On about 4×4×4 k-points the main method (PBEsol, or RPBE in Fe, Co and Ni) missed 63 measured volumes of solutes and vacancies in elemental metals by just over 25% of their mean size on average, with every clear sign right, which narrowly fails a mark that was set beforehand. It was worst in iron and for both vacancies that were checked, whose contractions came out about twice the measured ones. No compound was checked. The series' departures from straight lines depend on the k-mesh, and are unsure.", "definitions": "Strain and stress are positive in tension. The conventional cell's a lies along x and its b in the plane of x and y, and tensors are listed as xx, yy, zz, yz, xz and xy. The elastic dipole is minus the formation energy's slope in the strain, with the atoms' chemical potentials fixed. The relaxation volume is that energy's slope in the pressure, where 1 Å³ is 6.24 meV/GPa. It's the crystal's change of volume at a fixed number of sites. An atom's listed neighbours are only its nearest, and may leave out bonds that are over about a tenth longer. Under biaxial strain the crystal is a film on the named plane with a free face, and under uniaxial stress a bar along the named direction with free sides, both by linear elasticity.", "notes": [], "host_crystal": {"space_group": "Fm-3m", "a_b_c_Å": {"PBEsol": [4.552, 4.552, 4.552], "r²SCAN": [4.586, 4.586, 4.586], "RPBE": [4.619, 4.619, 4.619]}, "volume_per_atom_Å3": {"PBEsol": 11.79, "r²SCAN": 12.06, "RPBE": 12.32}, "bulk_modulus_GPa": {"PBEsol": 269, "r²SCAN": 262, "RPBE": 237}, "elastic_constants_in_PBEsol_GPa": {"C11": 582, "C12": 112, "C44": 124}}, "structure_in_PBEsol": {"point_group_within_0.04_Å": "m-3m", "in_words": "One Sc has 6 N at 2.26 Å, and lies on a site of Zr, which in the perfect crystal has 6 neighbours at a mean 2.28 Å.", "nearest_atoms_Å": ["Sc 0.00 0.00 0.00", "N 2.26 0.00 0.00", "N 0.00 0.00 -2.26", "N 0.00 0.00 2.26", "N 0.00 -2.26 0.00", "N 0.00 2.26 0.00", "N -2.26 0.00 0.00"]}, "Bader_charges_and_volumes_in_PBEsol": "Sc +1.68 e and 9.0 Å³; the perfect host's N -1.87 e and 12.0 Å³; the perfect host's Zr +1.87 e and 11.6 Å³", "elastic_dipole_eV": {"PBEsol": [-2.3, -2.3, -2.3, 0.0, 0.0, 0.0], "r²SCAN": [-2.3, -2.3, -2.3, 0.0, 0.0, 0.0], "RPBE": [-1.9, -1.9, -1.9, 0.0, 0.0, 0.0]}, "relaxation_volume_Å3": {"PBEsol": -1.4, "r²SCAN": -1.4, "RPBE": -1.3}, "slopes_of_the_formation_energy": {"meV_per_%_of_biaxial_strain": {"(0 0 1)": {"PBEsol": 37, "r²SCAN": 37, "RPBE": 29}}, "meV_per_%_of_strain_under_uniaxial_stress": {"[1 0 0]": {"PBEsol": 15, "r²SCAN": 15, "RPBE": 12}}}, "agreement_of_the_methods": "Each of the defect's volumes and slopes has 3 methods. Of the 3 that aren't close to zero, they agree on every sign, and their range is a median 21% of the largest size.", "series_in_PBEsol": {"hydrostatic_pressure": {"volume_change_%": [-1.5, 0.0, 1.5], "pressure_GPa": [4.17, 0.0, -3.89], "defect": {"change_in_formation_energy_meV": [-36, 0, 32], "mean_distance_from_Sc_to_its_6_nearest_N_Å": [2.244, 2.256, 2.268]}}, "biaxial_strain_on_(0 0 1)": {"strain_%": [-2.0, -1.0, 0.0, 1.0, 2.0], "stress_GPa": [-14.84, -6.95, 0.0, 6.1, 11.43], "volume_change_per_unit_strain": 1.61, "defect": {"change_in_formation_energy_meV": [-96, -42, 0, 31, 52], "mean_distance_from_Sc_to_its_6_nearest_N_Å": [2.229, 2.243, 2.256, 2.27, 2.284]}}, "uniaxial_stress_along_[1 0 0]": {"strain_%": [-1.0, 0.0, 1.0], "stress_GPa": [-5.77, 0.0, 5.15], "volume_change_per_unit_strain": 0.68, "defect": {"change_in_formation_energy_meV": [-19, 0, 13], "mean_distance_from_Sc_to_its_6_nearest_N_Å": [2.25, 2.256, 2.262]}}}, "run_times": ["PBEsol relaxation, in the DFT code (128 atoms): 117 s on 32 vCPUs (Intel Xeon).", "PBEsol relaxation and search for lower states of the perfect supercell, in the DFT code (128 atoms): 114 s on 32 vCPUs (Intel Xeon).", "PBEsol relaxation and search for lower states, in the DFT code (128 atoms): 489 s on 32 vCPUs (Intel Xeon).", "PBEsol relaxations and searches for lower states under strain of the perfect supercell, in the DFT code, 3 runs (128 atoms): 236 to 870 s each on 32 vCPUs (AMD EPYC, Intel Xeon).", "PBEsol relaxations and searches for lower states under strain, in the DFT code, 3 runs (128 atoms): 338 to 1,948 s each on 32 vCPUs (AMD EPYC, Intel Xeon).", "r²SCAN relaxation and search for lower states of the perfect supercell, in the DFT code (128 atoms): 167 s on 32 vCPUs (Intel Xeon).", "r²SCAN relaxation and search for lower states, in the DFT code (128 atoms): 384 s on 32 vCPUs (Intel Xeon).", "RPBE relaxation and search for lower states of the perfect supercell, in the DFT code (128 atoms): 165 s on 32 vCPUs (Intel Xeon).", "RPBE relaxation and search for lower states, in the DFT code (128 atoms): 393 s on 32 vCPUs (Intel Xeon)."]}